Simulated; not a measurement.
{"formula": "Be2GeSiP4", "space_group": "I-4", "property": "vacancy", "of": {"defect": "Be vacancy", "site": ["Be", "2a", 0, 0, 0], "charge": 0}, "method": {"name": "r²SCAN supercell, relaxed in a fixed cell", "program": "dft", "known_error": "In 25 pure metals the vacancy's energy was 0.3 eV from the measured one on average and up to 1.1 eV off, and five vacancies other than O's in compounds with a gap were 0.2 to 1.1 eV too low; no alloy or metallic compound was checked, and of magnetic compounds only two oxides, whose O vacancies were 0.3 and 0.9 eV too high."}, "notes": ["It is in a supercell of 64 atoms that repeats every 10.3 Å.", "In the compound the chemical potential of Be is at most its element's, and wherever it is lower, the vacancy costs less by as much.", "This functional tends to spread holes that may really be localised, with a distortion and a deep level, and no starting structure was made to localise a single one.", "Only the neutral defect was calculated, though in a crystal with a gap a charged one may cost less.", "An element's sites are numbered in the order in which the structure lists them."], "values": {"formation_energy_with_its_atom_put_in_its_element_eV": 3.76, "the_same_with_no_atom_moved_eV": 3.86, "element_as": "hcp Be (space group P6_3/mmc)", "change_of_net_moment_muB": 0.0}, "structure": {"cell": {"a": 5.152, "c": 10.293}, "sites": [["Be", "2a", 0, 0, 0], ["Be", "2c", 0, 0.5, 0.25], ["Ge", "2b", 0, 0, 0.5], ["Si", "2d", 0, 0.5, 0.75], ["P", "8g", 0.2306, 0.2437, 0.1274]], "relaxed_in": "r²SCAN", "starting_structure": "a calculated one from the Open Quantum Materials Database"}, "ground_state": {"method": "r²SCAN", "program": "dft", "energy_above_hull_meV_per_atom": 0, "magnetic_order": "none"}, "notes_on_the_results": {"notes": ["Of the sites that DFT relaxed, the cheapest is Be1. The energy with no atom moved is rough, since it adds the gain by relaxing as found on the relaxation's coarser k-points.", "Relaxing moves the nearest atoms: 4 P by 0.06 Å inwards.", "The crystal's gap in r²SCAN is 1.09 eV, and the vacancy leaves 2.0 holes in the valence band or near it. Electrons or holes crowd the band of so small a cell, and an estimate of that, 0.02 eV, has been taken off the energy.", "The final run's finer k-points raised the vacancy's energy by 0.11 eV, which is included. A learned potential (PET-OMat) gave DFT its first guesses, and found no other low minimum by pushing the atoms around this vacancy. Four further starting structures for DFT had a new bond between two of the vacancy's anions. Those gave no clearly lower form. Also relaxed: Be2, 0.05 eV higher (its largest move is P's 0.06 Å).", "The remaining notes are on the crystal's structure and ground state.", "At its size, the gap in r²SCAN is typically 20 to 40% too narrow, by our tests, and can be under half the real one."]}, "run_times": {"this_property": ["The learned potential PET-OMat, relaxations of a supercell with a vacancy (63 atoms, 2 defect positions): 23 s on 16 vCPUs (Intel Xeon).", "r²SCAN relaxation in a fixed cell, 7 runs (9 k-points): from 16 s (63 atoms, 4 steps) to 42 s (63 atoms, 8 steps) on 16 vCPUs (AMD EPYC), summing to 3.2 min.", "r²SCAN single point, 14 runs (63 atoms): from 13 s (16 k-points) to 44 s (9 k-points, spin-polarised) on 16 vCPUs, summing to 7.0 min.", "r²SCAN single point, 4 runs: from 7 s (8 atoms, 72 k-points) to 37 s (63 atoms, 9 k-points) on 4 vCPUs (AMD EPYC), summing to 87 s.", "Together these used 2.9 vCPU-hours.", "Its runs, timed or not, include those on the perfect crystal, but not any shared ones behind its element's energy."]}}